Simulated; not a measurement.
{"formula": "Pd8AuBi2", "space_group": "Imm2", "property": "electric field gradients and quadrupole couplings", "method": {"name": "r²SCAN", "program": "our DFT code", "known_error": "These runs use's own PAW data, which differ from the ground state's."}, "notes": ["Spin–orbit coupling is left out, which can move the gradients at and beside Au and Bi. In our tests it moved some heavy elements' by next to nothing, and Bi's in Bi₂Se₃ by over half."], "caution": "Some of these results are doubtful; see the notes after them.", "values": {"sites": {"Pd1": {"Vzz_1e21_V_per_m2": -5.75, "asymmetry": 0.45, "isotope": "105Pd", "quadrupole_coupling_size_MHz": 91.8, "highest_NQR_line_MHz": 26.6}, "Pd2": {"Vzz_1e21_V_per_m2": -3.74, "asymmetry": 0.05, "isotope": "105Pd", "quadrupole_coupling_size_MHz": 59.7, "highest_NQR_line_MHz": 17.9}, "Pd3": {"Vzz_1e21_V_per_m2": -3.46, "asymmetry": 0.69, "isotope": "105Pd", "quadrupole_coupling_size_MHz": 55.2, "highest_NQR_line_MHz": 15.4}, "Pd4": {"Vzz_1e21_V_per_m2": -5.04, "asymmetry": 0.9, "isotope": "105Pd", "quadrupole_coupling_size_MHz": 80.5, "highest_NQR_line_MHz": 21.6}, "Pd5": {"Vzz_1e21_V_per_m2": -2.16, "asymmetry": 0.65, "isotope": "105Pd", "quadrupole_coupling_size_MHz": 34.4, "highest_NQR_line_MHz": 9.65}, "Au": {"Vzz_1e21_V_per_m2": -7.53, "asymmetry": 0.81, "isotope": "197Au", "quadrupole_coupling_size_MHz": 99.5, "highest_NQR_line_MHz": 54.9}, "Bi": {"Vzz_1e21_V_per_m2": 18.3, "asymmetry": 0.89, "Vzz_axis": "towards a neighbouring Pd", "isotope": "209Bi", "quadrupole_coupling_size_MHz": 187, "highest_NQR_line_MHz": 29.1}}}, "structure": {"cell": {"a": 4.408, "b": 12.781, "c": 6.773}, "sites": [["Pd", "2a", 0, 0, 0], ["Pd", "2b", 0, 0.5, 0.2104], ["Pd", "4d", 0, 0.1556, 0.7066], ["Pd", "4d", 0, 0.1929, 0.2189], ["Pd", "4d", 0, 0.3523, 0.9354], ["Au", "2a", 0, 0, 0.4203], ["Bi", "4d", 0, 0.3483, 0.4945]], "relaxed_in": "r²SCAN", "starting_structure": "a calculated one from the Alexandria database"}, "ground_state": {"method": "r²SCAN", "program": "our DFT code", "energy_above_hull_meV_per_atom": 60, "magnetic_order": "none"}, "notes_on_the_results": {"notes": ["The gradients are for atoms at rest. Vzz is the tensor's principal value of largest size. A coupling is the size of eQVzz/h, for the isotope's tabulated quadrupole moment Q (Stone, IAEA, INDC(NDS)-0833, 2021, and for Bi arXiv:2503.19488). A site's number counts its element's sites in the structure's order.", "By Löwdin's projections in our DFT code, Bi's p orbital along the axis of Vzz holds 0.98 electrons, and the two across it 1.06 each on average. These counts move charge from anions to cations, so they compare only between sites with like neighbours, and to about 0.03 electron. In our tests an imbalance of under 0.2 electron followed the gradient poorly.", "The gradient at Pd1, Pd2, Pd3, Pd4 and Pd5 is what is left of large parts that cancel. In our repeats of gradients over 0.3 × 10²¹ V/m² that passed our other checks, our DFT code's and VASP's sizes differed by over a quarter at 3 of 36 sites of Pd.", "The gradient at Au is less sure than the known error says. Those of linear gold(I) were 11 to 38% too small, and those of square-planar gold(III) up to 1.9 mm/s off, most of all where the measured one is near zero.", "At Pd1, Pd2, Pd3, Pd4, Pd5 and Au, a coarser mesh of k-points may change the gradient by up to a quarter, or by 0.04 × 10²¹ V/m² where it is small.", "Where the asymmetry is near 1, Vzz's sign and axis say little.", "The remaining notes are on the crystal's structure and ground state.", "Another structure of this formula, one from Alexandria in space group C2/m, lies 26 meV per atom below the crystal."]}, "run_times": {"this_property": ["Our DFT code, r²SCAN single point with electric field gradients (11 atoms, 1,024 k-points): 2.4 min on 4 vCPUs (Intel Xeon).", "Our DFT code, r²SCAN single point with electric field gradients on a coarser k-mesh as a check (11 atoms, 480 k-points): 42 s on 4 vCPUs (Intel Xeon).", "Our DFT code, r²SCAN single point (11 atoms, 480 k-points): 2.2 min on 4 vCPUs (Intel Xeon).", "Together these used 21 vCPU-minutes."]}}